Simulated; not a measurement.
{"formula": "Hg2Ge2AsP3", "space_group": "C2", "property": "point defect", "of": {"defect": "As vacancy"}, "method": {"name": "HSE06 supercell at one k-point, with the atoms held where r²SCAN left them after a search in PBEsol, and corrected for its size", "program": "VASP 6.6.1, with our DFT code for the band gap and the permittivities, and pydefect 0.10.1 for the correction", "known_error": "Seven anion vacancies' levels were 0.5 eV from measured ones on average; those tests had no host whose gap r²SCAN closes."}, "notes": ["The remaining notes are on the crystal's structure and ground state.", "The ground state's two gaps alone don't show whether spin–orbit coupling has inverted the bands."], "caution": "Some of these results are doubtful; see the notes after them.", "values": {"host_band_gap_eV": 0.49, "stable_charges": [0, -1], "transition_levels": [{"charges": "0/-1", "above_valence_band_eV": null, "below_conduction_band_eV": null}]}, "structure": {"cell": {"a": 12.421, "b": 5.773, "c": 5.803, "beta": 117.37}, "sites": [["Hg", "4c", 0.1303, 0, 0.8684], ["Ge", "4c", 0.1263, 0.4854, 0.38], ["As", "2a", 0, 0.7164, 0], ["P", "2b", 0, 0.2701, 0.5], ["P", "4c", 0.2494, 0.2365, 0.282]], "relaxed_in": "r²SCAN", "starting_structure": "a calculated one from the Open Quantum Materials Database"}, "ground_state": {"method": "r²SCAN", "program": "our DFT code", "energy_above_hull_meV_per_atom": 22, "magnetic_order": "none"}, "notes_on_the_results": {"notes": ["Charges from +3 to −1 were calculated, in a supercell of 48 atoms whose images lie 10.7 Å apart. There, at one mean-value k-point, away from Γ, VASP relaxed eleven defect structures with PBEsol, and then, with r²SCAN, the best at each charge that the defect held. A relaxation stops, often at its first step in the second functional, once it is predicted to gain under 4 meV more in the first or 8 meV in the second, and that gain is counted. One that runs out of steps may have up to 50 meV left. The size correction (after Kumagai and Oba) uses a static permittivity of 19 to 21 by axis, from our DFT code's perturbation theory with r²SCAN. That functional gives this crystal a direct gap of only 0.09 eV, so the permittivity is a rough one, from a coarse k-mesh that avoids the points of high symmetry.", "VASP then ran HSE06 on three of the defect's structures and on the perfect cell, with the atoms held. Those are the states that were stable in r²SCAN or might become so, and the hybrid hasn't tested any other charge. The valence-band top is the perfect cell's highest level, moved by r²SCAN's step from its k-point to the true top, and the gap of 0.5 eV is HSE06's by our DFT code. Spin–orbit coupling is left out, and may narrow that gap by up to a few tenths of an eV.", "A carrier is widely spread in the hybrid. In so small a cell its exchange with itself and the size correction then make its level too deep, so that isn't settled. In our tests such acceptors came out 0.15 to 0.35 eV deeper than measured.", "As the Fermi level rises through the gap, the defect's charge goes from 0 to −1. (0/−1) isn't settled, and came out 0.19 eV above the valence-band top and 0.29 eV below the conduction-band bottom. No positive state was found to be stable in the gap (though the crossing (+3/0) lies only 0.10 eV inside the valence band).", "Counting from the valence-band top, the study from r²SCAN's energies, in the same gap, has (0/−1) shallow, under 0.01 eV from the valence-band top by a hydrogen-like model.", "At a charge of 0, with one unpaired electron and 47% of the atoms' spin on two Ge and two P, its 2 nearest Ge (at first 2.43 Å away) move about 0.45 Å inwards, and its 2 nearest Hg (at first 2.65 Å away) move about 0.25 Å outwards. At a charge of −1, its 2 nearest Ge (at first 2.43 Å away) move about 0.4 Å inwards, and its 2 nearest Hg (at first 2.65 Å away) move about 0.2 Å outwards.", "At a charge of 0 a carrier has a wide orbital, which in so small a cell gains up to 0.12 eV too much by exchange with itself, so it may be bound that much less.", "The remaining notes are on the crystal's structure and ground state.", "In r²SCAN, a gap as narrow as this crystal's is often half the real one, or less."]}, "run_times": {"this_property": ["Our DFT code, r²SCAN single point (8 atoms, 48 k-points): 9 s on 4 vCPUs (Intel Xeon Platinum 8488C).", "Our DFT code, HSE06 single point (8 atoms, 75 k-points): 58 s on 16 vCPUs (AMD EPYC).", "Our DFT code, HSE06 single point with band energies (8 atoms, 75 k-points, bands at 5 k-points): 1.8 min on 16 vCPUs (AMD EPYC).", "Our DFT code, r²SCAN single point with band energies (8 atoms, 5×5×5 k-mesh, bands at 4 k-points): 12 s on 4 vCPUs (AMD EPYC).", "Our DFT code, r²SCAN DFPT permittivity and Born charges with their ground state (8 atoms, 50 k-points): 1.9 min on 16 vCPUs (AMD EPYC).", "Our DFT code, r²SCAN DFPT Γ-point phonons with their ground state (8 atoms, 50 k-points): 11 min on 16 vCPUs (AMD EPYC).", "pydefect, finite-size charge corrections, 13 runs: 2 to 4 s each on 4 vCPUs (AMD EPYC), summing to 34 s.", "Its runs, timed or not, include those on the perfect crystal, and the semilocal search for the defect's structures."]}}